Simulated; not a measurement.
{"material": "amorphous Y₀.₈Zr₀.₂O₁.₆ on 4H-SiC", "family": "amorphous insulators on GaN and silicon carbide", "design": {"channel": "4H-SiC", "host": "Y", "guest": "Zr", "share": 0.2, "nitrogen": 0}, "what": "one periodic stack of amorphous Y₀.₈Zr₀.₂O₁.₆ and 4H-SiC(0001), with two interfaces", "formula": "Y28Zr7C120H24O68Si120", "method": "Quenched from the melt with the learned potential PET-MAD, and partly relaxed in r²SCAN with the channel's inner planes held. The barriers use this stack's line-up, HSE06 edges for the channel, and dielectric-dependent PBE0 edges for the vibrating glass. The channel is two mirrored halves, whose backs are capped with hydrogen and face each other across a gap.", "check_against_measurements": {"summary": "Barriers for holes were compared with 18 photoemission values from three groups, mostly of simple oxides on GaN. A change of insulator within one group's values was 0.63 eV off, against 1.03 eV for predicting no change, but among the metal oxides alone it was hardly better than predicting no change. Barriers for electrons failed the same check (1.6 eV off, no better than no change), and oxynitrides, the interface's own dipole and the other properties are unchecked.", "properties": {"barrier for holes": {"bar": "missed, with an error in a change of 0.63 eV, where 0.5 was allowed and predicting no change gives 1.03", "least_change_taken_as_resolved": "0.65 eV"}}, "failed": {"barrier for electrons": "an error in a change of 1.63 eV, against a bar of 0.50 and 1.60 for predicting no change"}}, "known_limit": "Against 12 measured cases on GaN and SiC, ten of this method's conduction edges were within about 0.8 eV, as often high as low. MgO's was about 3 eV too low, and that of an oxide of Al and Ti 1.5 eV too high. So a change in the barrier for electrons between insulators was no better than predicting none.", "caveats": ["By our own rule, a cell is partly crystallised if its cations' strongest Bragg peak is over half a perfect crystal's. Glassy ones have 0.15 to 0.4 of it, and some lie between.", "The hybrid's gaps of these glasses can miss those of real films by about 2 eV either way. Silica's is 9.9 eV against a measured 8.9 (Afanas'ev and Stesmans, 2000), and MgO's barriers on GaN are 2.3 eV for holes and 0.1 for electrons, against a measured 1.2 and 2.8 (Supardan and colleagues, 2019)."], "caution": "Some of these results are doubtful; see the notes after them.", "quench_ps": 13.8, "partly_crystallised": false, "strongest_bragg_peak_of_the_cations": 0.444, "barriers_ev": {"electrons": -0.544, "holes": 3.012}, "r2scan_gap_at_one_k_point_ev": 2.166, "largest_force_left_ev_angstrom": 0.049, "structure_from_learned_potential": {"lattice_angstrom": [[9.228, 5.328, 0.0], [-9.228, 5.328, 0.0], [0.0, 0.0, 44.949]], "sites_fractional": [["Si", 0.0046, 0.5042, 0.6096], ["Si", 0.1715, 0.8367, 0.6109], ["Si", 0.0, 0.0037, 0.6112], ["Si", 0.1633, 0.3362, 0.6091], ["Si", 0.3417, 0.6711, 0.609], ["Si", 0.3329, 0.1686, 0.6096], ["Si", 0.494, 0.4951, 0.6113], ["Si", 0.6709, 0.8385, 0.6104], ["Si", 0.5029, 0.0041, 0.6099], ["Si", 0.6631, 0.3339, 0.6097], ["Si", 0.8313, 0.6659, 0.6116], ["Si", 0.8342, 0.1727, 0.6094], ["C", 0.1717, 0.6711, 0.5964], ["C", 0.3341, 0.0019, 0.596], ["C", 0.1659, 0.1682, 0.5962], ["C", 0.3332, 0.5009, 0.5955], ["C", 0.5051, 0.8385, 0.5956], ["C", 0.4981, 0.334, 0.5956], ["C", 0.6642, 0.666, 0.5974], ["C", 0.8357, 0.0045, 0.5962], ["C", 0.667, 0.1693, 0.5954], ["C", 0.8343, 0.5015, 0.5965], ["C", 0.0014, 0.8351, 0.5976], ["C", 0.9993, 0.3369, 0.5949], ["Si", 0.1674, 0.6676, 0.5539], ["Si", 0.3332, 0.0001, 0.5539], ["Si", 0.1662, 0.1666, 0.554], ["Si", 0.3336, 0.5001, 0.5537], ["Si", 0.5012, 0.8344, 0.5537], ["Si", 0.4996, 0.3336, 0.5538], ["Si", 0.6659, 0.6661, 0.5546], ["Si", 0.8338, 0.0007, 0.554], ["Si", 0.6666, 0.167, 0.5537], ["Si", 0.8334, 0.5003, 0.5542], ["Si", 0.0003, 0.8337, 0.5546], ["Si", 0.9996, 0.3339, 0.5534], ["C", 0.1667, 0.5, 0.5398], ["C", 0.3333, 0.8333, 0.5398], ["C", 0.1667, 1.0, 0.5398], ["C", 0.3333, 0.3333, 0.5398], ["C", 0.5, 0.6667, 0.5398], ["C", 0.5, 0.1667, 0.5398], ["C", 0.6667, 0.5, 0.5398], ["C", 0.8333, 0.8333, 0.5398], ["C", 0.6667, 1.0, 0.5398], ["C", 0.8333, 0.3333, 0.5398], ["C", 0.0, 0.6667, 0.5398], ["C", 0.0, 0.1667, 0.5398], ["Si", 0.1667, 0.5, 0.4976], ["Si", 0.3333, 0.8333, 0.4976], ["Si", 0.1667, 1.0, 0.4976], ["Si", 0.3333, 0.3333, 0.4976], ["Si", 0.5, 0.6667, 0.4976], ["Si", 0.5, 0.1667, 0.4976], ["Si", 0.6667, 0.5, 0.4976], ["Si", 0.8333, 0.8333, 0.4976], ["Si", 0.6667, 1.0, 0.4976], ["Si", 0.8333, 0.3333, 0.4976], ["Si", 0.0, 0.6667, 0.4976], ["Si", 0.0, 0.1667, 0.4976], ["C", 0.1667, 0.6667, 0.4836], ["C", 0.3333, 0.0, 0.4836], ["C", 0.1667, 0.1667, 0.4836], ["C", 0.3333, 0.5, 0.4836], ["C", 0.5, 0.8333, 0.4836], ["C", 0.5, 0.3333, 0.4836], ["C", 0.6667, 0.6667, 0.4836], ["C", 0.8333, 0.0, 0.4836], ["C", 0.6667, 0.1667, 0.4836], ["C", 0.8333, 0.5, 0.4836], ["C", 0.0, 0.8333, 0.4836], ["C", 0.0, 0.3333, 0.4836], ["Si", 0.1667, 0.6667, 0.4416], ["Si", 0.3333, 0.0, 0.4416], ["Si", 0.1667, 0.1667, 0.4416], ["Si", 0.3333, 0.5, 0.4416], ["Si", 0.5, 0.8333, 0.4416], ["Si", 0.5, 0.3333, 0.4416], ["Si", 0.6667, 0.6667, 0.4416], ["Si", 0.8333, 0.0, 0.4416], ["Si", 0.6667, 0.1667, 0.4416], ["Si", 0.8333, 0.5, 0.4416], ["Si", 0.0, 0.8333, 0.4416], ["Si", 0.0, 0.3333, 0.4416], ["C", 1.0, 0.5, 0.4277], ["C", 0.1667, 0.8333, 0.4277], ["C", 0.0, 0.0, 0.4277], ["C", 0.1667, 0.3333, 0.4277], ["C", 0.3333, 0.6667, 0.4277], ["C", 0.3333, 0.1667, 0.4277], ["C", 0.5, 0.5, 0.4277], ["C", 0.6667, 0.8333, 0.4277], ["C", 0.5, 1.0, 0.4277], ["C", 0.6667, 0.3333, 0.4277], ["C", 0.8333, 0.6667, 0.4277], ["C", 0.8333, 0.1667, 0.4277], ["Si", 1.0, 0.5, 0.3856], ["Si", 0.1667, 0.8333, 0.3856], ["Si", 0.0, 0.0, 0.3856], ["Si", 0.1667, 0.3333, 0.3856], ["Si", 0.3333, 0.6667, 0.3856], ["Si", 0.3333, 0.1667, 0.3856], ["Si", 0.5, 0.5, 0.3856], ["Si", 0.6667, 0.8333, 0.3856], ["Si", 0.5, 1.0, 0.3856], ["Si", 0.6667, 0.3333, 0.3856], ["Si", 0.8333, 0.6667, 0.3856], ["Si", 0.8333, 0.1667, 0.3856], ["C", 0.1667, 0.6667, 0.3716], ["C", 0.3333, 0.0, 0.3716], ["C", 0.1667, 0.1667, 0.3716], ["C", 0.3333, 0.5, 0.3716], ["C", 0.5, 0.8333, 0.3716], ["C", 0.5, 0.3333, 0.3716], ["C", 0.6667, 0.6667, 0.3716], ["C", 0.8333, 0.0, 0.3716], ["C", 0.6667, 0.1667, 0.3716], ["C", 0.8333, 0.5, 0.3716], ["C", 0.0, 0.8333, 0.3716], ["C", 0.0, 0.3333, 0.3716], ["H", 0.1667, 0.6667, 0.3478], ["H", 0.3333, 0.0, 0.3478], ["H", 0.1667, 0.1667, 0.3478], ["H", 0.3333, 0.5, 0.3478], ["H", 0.5, 0.8333, 0.3478], ["H", 0.5, 0.3333, 0.3478], ["H", 0.6667, 0.6667, 0.3478], ["H", 0.8333, 0.0, 0.3478], ["H", 0.6667, 0.1667, 0.3478], ["H", 0.8333, 0.5, 0.3478], ["H", 0.0, 0.8333, 0.3478], ["H", 0.0, 0.3333, 0.3478], ["Si", 0.0039, 0.4971, 0.9987], ["Si", 0.1686, 0.8325, 0.9987], ["Si", 0.0017, 0.0085, 0.9991], ["Si", 0.1736, 0.337, 0.0001], ["Si", 0.3384, 0.665, 0.0004], ["Si", 0.334, 0.1688, 0.9993], ["Si", 0.5025, 0.5015, 0.9996], ["Si", 0.6691, 0.8375, 0.0018], ["Si", 0.4945, 0.9952, 0.0009], ["Si", 0.6642, 0.3315, 0.9987], ["Si", 0.8345, 0.6705, 0.9985], ["Si", 0.8297, 0.1643, 0.0014], ["C", 0.1686, 0.6661, 0.0131], ["C", 0.3305, 0.9999, 0.0137], ["C", 0.1692, 0.1687, 0.014], ["C", 0.3379, 0.5009, 0.0146], ["C", 0.5002, 0.8333, 0.0152], ["C", 0.5015, 0.3345, 0.0136], ["C", 0.6688, 0.6675, 0.0138], ["C", 0.8357, 0.0025, 0.0152], ["C", 0.663, 0.166, 0.0138], ["C", 0.8344, 0.5005, 0.0117], ["C", 0.0017, 0.8366, 0.0121], ["C", 0.0012, 0.3317, 0.0138], ["Si", 0.1669, 0.6665, 0.0555], ["Si", 0.3323, 0.9999, 0.0558], ["Si", 0.167, 0.1668, 0.0558], ["Si", 0.3343, 0.5001, 0.0562], ["Si", 0.4998, 0.8332, 0.0565], ["Si", 0.5003, 0.3335, 0.0557], ["Si", 0.6671, 0.6664, 0.0559], ["Si", 0.8343, 0.0007, 0.0565], ["Si", 0.6658, 0.1668, 0.056], ["Si", 0.8334, 0.5001, 0.055], ["Si", 0.0003, 0.834, 0.0552], ["Si", 0.0004, 0.3332, 0.0558], ["C", 0.1667, 0.5, 0.0699], ["C", 0.3333, 0.8333, 0.0699], ["C", 0.1667, 1.0, 0.0699], ["C", 0.3333, 0.3333, 0.0699], ["C", 0.5, 0.6667, 0.0699], ["C", 0.5, 0.1667, 0.0699], ["C", 0.6667, 0.5, 0.0699], ["C", 0.8333, 0.8333, 0.0699], ["C", 0.6667, 1.0, 0.0699], ["C", 0.8333, 0.3333, 0.0699], ["C", 0.0, 0.6667, 0.0699], ["C", 0.0, 0.1667, 0.0699], ["Si", 0.1667, 0.5, 0.112], ["Si", 0.3333, 0.8333, 0.112], ["Si", 0.1667, 1.0, 0.112], ["Si", 0.3333, 0.3333, 0.112], ["Si", 0.5, 0.6667, 0.112], ["Si", 0.5, 0.1667, 0.112], ["Si", 0.6667, 0.5, 0.112], ["Si", 0.8333, 0.8333, 0.112], ["Si", 0.6667, 1.0, 0.112], ["Si", 0.8333, 0.3333, 0.112], ["Si", 0.0, 0.6667, 0.112], ["Si", 0.0, 0.1667, 0.112], ["C", 0.1667, 0.6667, 0.1261], ["C", 0.3333, 0.0, 0.1261], ["C", 0.1667, 0.1667, 0.1261], ["C", 0.3333, 0.5, 0.1261], ["C", 0.5, 0.8333, 0.1261], ["C", 0.5, 0.3333, 0.1261], ["C", 0.6667, 0.6667, 0.1261], ["C", 0.8333, 0.0, 0.1261], ["C", 0.6667, 0.1667, 0.1261], ["C", 0.8333, 0.5, 0.1261], ["C", 0.0, 0.8333, 0.1261], ["C", 0.0, 0.3333, 0.1261], ["Si", 0.1667, 0.6667, 0.1681], ["Si", 0.3333, 0.0, 0.1681], ["Si", 0.1667, 0.1667, 0.1681], ["Si", 0.3333, 0.5, 0.1681], ["Si", 0.5, 0.8333, 0.1681], ["Si", 0.5, 0.3333, 0.1681], ["Si", 0.6667, 0.6667, 0.1681], ["Si", 0.8333, 0.0, 0.1681], ["Si", 0.6667, 0.1667, 0.1681], ["Si", 0.8333, 0.5, 0.1681], ["Si", 0.0, 0.8333, 0.1681], ["Si", 0.0, 0.3333, 0.1681], ["C", 1.0, 0.5, 0.1819], ["C", 0.1667, 0.8333, 0.1819], ["C", 0.0, 0.0, 0.1819], ["C", 0.1667, 0.3333, 0.1819], ["C", 0.3333, 0.6667, 0.1819], ["C", 0.3333, 0.1667, 0.1819], ["C", 0.5, 0.5, 0.1819], ["C", 0.6667, 0.8333, 0.1819], ["C", 0.5, 1.0, 0.1819], ["C", 0.6667, 0.3333, 0.1819], ["C", 0.8333, 0.6667, 0.1819], ["C", 0.8333, 0.1667, 0.1819], ["Si", 1.0, 0.5, 0.2241], ["Si", 0.1667, 0.8333, 0.2241], ["Si", 0.0, 0.0, 0.2241], ["Si", 0.1667, 0.3333, 0.2241], ["Si", 0.3333, 0.6667, 0.2241], ["Si", 0.3333, 0.1667, 0.2241], ["Si", 0.5, 0.5, 0.2241], ["Si", 0.6667, 0.8333, 0.2241], ["Si", 0.5, 1.0, 0.2241], ["Si", 0.6667, 0.3333, 0.2241], ["Si", 0.8333, 0.6667, 0.2241], ["Si", 0.8333, 0.1667, 0.2241], ["C", 0.1667, 0.6667, 0.2381], ["C", 0.3333, 0.0, 0.2381], ["C", 0.1667, 0.1667, 0.2381], ["C", 0.3333, 0.5, 0.2381], ["C", 0.5, 0.8333, 0.2381], ["C", 0.5, 0.3333, 0.2381], ["C", 0.6667, 0.6667, 0.2381], ["C", 0.8333, 0.0, 0.2381], ["C", 0.6667, 0.1667, 0.2381], ["C", 0.8333, 0.5, 0.2381], ["C", 0.0, 0.8333, 0.2381], ["C", 0.0, 0.3333, 0.2381], ["H", 0.1667, 0.6667, 0.2619], ["H", 0.3333, 0.0, 0.2619], ["H", 0.1667, 0.1667, 0.2619], ["H", 0.3333, 0.5, 0.2619], ["H", 0.5, 0.8333, 0.2619], ["H", 0.5, 0.3333, 0.2619], ["H", 0.6667, 0.6667, 0.2619], ["H", 0.8333, 0.0, 0.2619], ["H", 0.6667, 0.1667, 0.2619], ["H", 0.8333, 0.5, 0.2619], ["H", 0.0, 0.8333, 0.2619], ["H", 0.0, 0.3333, 0.2619], ["O", 0.3544, 0.8744, 0.7026], ["O", 0.0037, 0.0269, 0.9626], ["Y", 0.0257, 0.8731, 0.9337], ["O", 0.6264, 0.8596, 0.7076], ["Y", 0.9645, 0.8089, 0.8032], ["O", 0.0775, 0.4704, 0.8514], ["O", 0.0793, 0.5059, 0.7563], ["O", 0.307, 0.4561, 0.8211], ["O", 0.4723, 0.4779, 0.6479], ["O", 0.6551, 0.3239, 0.961], ["O", 0.7482, 0.3912, 0.8553], ["O", 0.1985, 0.0353, 0.6965], ["O", 0.8548, 0.2726, 0.8074], ["O", 0.9924, 0.0028, 0.6482], ["O", 0.6253, 0.5589, 0.7184], ["Y", 0.8287, 0.0298, 0.68], ["Y", 0.2067, 0.6598, 0.6772], ["O", 0.1855, 0.3452, 0.9643], ["O", 0.4339, 0.1718, 0.8281], ["Y", 0.5658, 0.0119, 0.7298], ["O", 0.6538, 0.3296, 0.6458], ["Y", 0.3354, 0.7904, 0.9336], ["Y", 0.8227, 0.3573, 0.6718], ["O", 0.4767, 0.98, 0.9648], ["O", 0.3615, 0.328, 0.8954], ["Zr", 0.4744, 0.3315, 0.9323], ["O", 0.5578, 0.8998, 0.9129], ["O", 0.3625, 0.6802, 0.6453], ["O", 0.1244, 0.2821, 0.7744], ["Y", 0.1412, 0.7038, 0.8634], ["Zr", 0.9398, 0.576, 0.7428], ["Zr", 0.5471, 0.3664, 0.7362], ["Y", 0.2544, 0.2874, 0.6772], ["Y", 0.0053, 0.2426, 0.9375], ["Y", 0.6742, 0.3457, 0.8089], ["O", 0.1838, 0.0133, 0.7851], ["O", 0.7604, 0.8325, 0.7952], ["O", 0.1757, 0.1547, 0.8469], ["O", 0.0049, 0.4849, 0.9624], ["O", 0.8378, 0.2946, 0.912], ["O", 0.7567, 0.3967, 0.7536], ["O", 0.3079, 0.5371, 0.6982], ["Zr", 0.3567, 0.9543, 0.8116], ["O", 0.9805, 0.5994, 0.7004], ["O", 0.6746, 0.8456, 0.9664], ["Y", 0.9256, 0.2468, 0.7441], ["O", 0.6626, 0.5119, 0.9124], ["O", 0.146, 0.0169, 0.8973], ["O", 0.5188, 0.0465, 0.7794], ["Y", 0.0979, 0.4445, 0.8041], ["O", 0.9287, 0.7432, 0.7561], ["Y", 0.6518, 0.7076, 0.9332], ["Y", 0.5596, 0.6093, 0.8071], ["O", 0.9087, 0.9073, 0.7115], ["O", 0.3303, 0.1669, 0.6464], ["O", 0.8149, 0.1554, 0.9651], ["Zr", 0.3323, 0.1284, 0.8735], ["O", 0.5744, 0.6451, 0.8587], ["O", 0.1838, 0.8402, 0.6489], ["O", 0.0538, 0.2104, 0.7113], ["O", 0.3444, 0.1847, 0.963], ["O", 0.3101, 0.6659, 0.8866], ["Y", 0.2784, 0.2357, 0.8033], ["O", 0.5152, 0.1889, 0.7098], ["O", 0.8371, 0.6795, 0.9609], ["O", 0.4921, 0.8751, 0.8241], ["O", 0.5111, 0.5025, 0.9626], ["O", 0.7554, 0.5814, 0.8154], ["O", 0.8318, 0.6672, 0.6479], ["Y", 0.2969, 0.4813, 0.7436], ["O", 0.4985, 0.0115, 0.6461], ["O", 0.488, 0.6484, 0.7641], ["O", 0.1722, 0.8285, 0.9616], ["Y", 0.7116, 0.0146, 0.8032], ["O", 0.0415, 0.2312, 0.8886], ["Y", 0.8531, 0.4944, 0.9322], ["Y", 0.1154, 0.0672, 0.7362], ["O", 0.4826, 0.1679, 0.9072], ["O", 0.9902, 0.6702, 0.9004], ["Y", 0.9939, 0.829, 0.6756], ["Y", 0.5458, 0.8294, 0.868], ["Zr", 0.975, 0.0131, 0.8715], ["O", 0.3142, 0.9339, 0.8596], ["O", 0.507, 0.3838, 0.7818], ["Y", 0.6373, 0.1167, 0.933], ["O", 0.8427, 0.8624, 0.9041], ["O", 0.3351, 0.3016, 0.73], ["O", 0.0168, 0.5098, 0.6463], ["O", 0.7758, 0.1869, 0.7065], ["Y", 0.7212, 0.7891, 0.7435], ["Y", 0.5308, 0.666, 0.6757], ["Y", 0.7661, 0.608, 0.867], ["O", 0.1575, 0.7508, 0.8132], ["Y", 0.8702, 0.2784, 0.8642], ["O", 0.7656, 0.031, 0.7564], ["Y", 0.2612, 0.435, 0.87], ["Zr", 0.3784, 0.0418, 0.6766], ["O", 0.6792, 0.8482, 0.647], ["O", 0.9537, 0.8318, 0.8505], ["O", 0.7928, 0.0315, 0.8534], ["O", 0.1514, 0.335, 0.6449], ["O", 0.3507, 0.6612, 0.9644], ["O", 0.8345, 0.1847, 0.6459]]}, "structure_after_r2scan": {"lattice_angstrom": [[9.228, 5.328, 0.0], [-9.228, 5.328, 0.0], [0.0, 0.0, 44.949]], "sites_fractional": [["Si", 0.0007, 0.501, 0.6089], ["Si", 0.1692, 0.8343, 0.6105], ["Si", 0.9989, 0.0022, 0.6109], ["Si", 0.1626, 0.3352, 0.609], ["Si", 0.3367, 0.6692, 0.6081], ["Si", 0.3328, 0.1671, 0.6096], ["Si", 0.4938, 0.4951, 0.611], ["Si", 0.6692, 0.8374, 0.6096], ["Si", 0.5014, 0.0026, 0.6096], ["Si", 0.6628, 0.3332, 0.6094], ["Si", 0.8298, 0.6646, 0.6111], ["Si", 0.833, 0.1702, 0.6091], ["C", 0.168, 0.6688, 0.5959], ["C", 0.3328, 0.0003, 0.5961], ["C", 0.1656, 0.1673, 0.5964], ["C", 0.332, 0.5002, 0.5954], ["C", 0.5025, 0.8367, 0.5955], ["C", 0.4974, 0.3332, 0.5957], ["C", 0.6633, 0.6654, 0.5971], ["C", 0.8347, 0.003, 0.5959], ["C", 0.666, 0.1679, 0.5954], ["C", 0.8324, 0.5005, 0.5961], ["C", 0.0003, 0.834, 0.5975], ["C", 0.9981, 0.3347, 0.5947], ["Si", 0.1667, 0.6671, 0.5537], ["Si", 0.333, 0.9999, 0.5538], ["Si", 0.1663, 0.1664, 0.554], ["Si", 0.3333, 0.4998, 0.5536], ["Si", 0.5008, 0.8342, 0.5536], ["Si", 0.4994, 0.3335, 0.5538], ["Si", 0.6656, 0.6659, 0.5544], ["Si", 0.8338, 0.0006, 0.5538], ["Si", 0.6665, 0.1668, 0.5537], ["Si", 0.833, 0.5, 0.554], ["Si", 0.0002, 0.8335, 0.5545], ["Si", 0.9994, 0.3334, 0.5533], ["C", 0.1667, 0.5, 0.5398], ["C", 0.3333, 0.8333, 0.5398], ["C", 0.1667, 1.0, 0.5398], ["C", 0.3333, 0.3333, 0.5398], ["C", 0.5, 0.6667, 0.5398], ["C", 0.5, 0.1667, 0.5398], ["C", 0.6667, 0.5, 0.5398], ["C", 0.8333, 0.8333, 0.5398], ["C", 0.6667, 1.0, 0.5398], ["C", 0.8333, 0.3333, 0.5398], ["C", 0.0, 0.6667, 0.5398], ["C", 0.0, 0.1667, 0.5398], ["Si", 0.1667, 0.5, 0.4976], ["Si", 0.3333, 0.8333, 0.4976], ["Si", 0.1667, 1.0, 0.4976], ["Si", 0.3333, 0.3333, 0.4976], ["Si", 0.5, 0.6667, 0.4976], ["Si", 0.5, 0.1667, 0.4976], ["Si", 0.6667, 0.5, 0.4976], ["Si", 0.8333, 0.8333, 0.4976], ["Si", 0.6667, 1.0, 0.4976], ["Si", 0.8333, 0.3333, 0.4976], ["Si", 0.0, 0.6667, 0.4976], ["Si", 0.0, 0.1667, 0.4976], ["C", 0.1667, 0.6667, 0.4836], ["C", 0.3333, 0.0, 0.4836], ["C", 0.1667, 0.1667, 0.4836], ["C", 0.3333, 0.5, 0.4836], ["C", 0.5, 0.8333, 0.4836], ["C", 0.5, 0.3333, 0.4836], ["C", 0.6667, 0.6667, 0.4836], ["C", 0.8333, 0.0, 0.4836], ["C", 0.6667, 0.1667, 0.4836], ["C", 0.8333, 0.5, 0.4836], ["C", 0.0, 0.8333, 0.4836], ["C", 0.0, 0.3333, 0.4836], ["Si", 0.1667, 0.6667, 0.4416], ["Si", 0.3333, 0.0, 0.4416], ["Si", 0.1667, 0.1667, 0.4416], ["Si", 0.3333, 0.5, 0.4416], ["Si", 0.5, 0.8333, 0.4416], ["Si", 0.5, 0.3333, 0.4416], ["Si", 0.6667, 0.6667, 0.4416], ["Si", 0.8333, 0.0, 0.4416], ["Si", 0.6667, 0.1667, 0.4416], ["Si", 0.8333, 0.5, 0.4416], ["Si", 0.0, 0.8333, 0.4416], ["Si", 0.0, 0.3333, 0.4416], ["C", 1.0, 0.5, 0.4277], ["C", 0.1667, 0.8333, 0.4277], ["C", 0.0, 0.0, 0.4277], ["C", 0.1667, 0.3333, 0.4277], ["C", 0.3333, 0.6667, 0.4277], ["C", 0.3333, 0.1667, 0.4277], ["C", 0.5, 0.5, 0.4277], ["C", 0.6667, 0.8333, 0.4277], ["C", 0.5, 1.0, 0.4277], ["C", 0.6667, 0.3333, 0.4277], ["C", 0.8333, 0.6667, 0.4277], ["C", 0.8333, 0.1667, 0.4277], ["Si", 1.0, 0.5, 0.3856], ["Si", 0.1667, 0.8333, 0.3856], ["Si", 0.0, 0.0, 0.3856], ["Si", 0.1667, 0.3333, 0.3856], ["Si", 0.3333, 0.6667, 0.3856], ["Si", 0.3333, 0.1667, 0.3856], ["Si", 0.5, 0.5, 0.3856], ["Si", 0.6667, 0.8333, 0.3856], ["Si", 0.5, 1.0, 0.3856], ["Si", 0.6667, 0.3333, 0.3856], ["Si", 0.8333, 0.6667, 0.3856], ["Si", 0.8333, 0.1667, 0.3856], ["C", 0.1667, 0.6667, 0.3716], ["C", 0.3333, 0.0, 0.3716], ["C", 0.1667, 0.1667, 0.3716], ["C", 0.3333, 0.5, 0.3716], ["C", 0.5, 0.8333, 0.3716], ["C", 0.5, 0.3333, 0.3716], ["C", 0.6667, 0.6667, 0.3716], ["C", 0.8333, 0.0, 0.3716], ["C", 0.6667, 0.1667, 0.3716], ["C", 0.8333, 0.5, 0.3716], ["C", 0.0, 0.8333, 0.3716], ["C", 0.0, 0.3333, 0.3716], ["H", 0.1667, 0.6667, 0.3478], ["H", 0.3333, 0.0, 0.3478], ["H", 0.1667, 0.1667, 0.3478], ["H", 0.3333, 0.5, 0.3478], ["H", 0.5, 0.8333, 0.3478], ["H", 0.5, 0.3333, 0.3478], ["H", 0.6667, 0.6667, 0.3478], ["H", 0.8333, 0.0, 0.3478], ["H", 0.6667, 0.1667, 0.3478], ["H", 0.8333, 0.5, 0.3478], ["H", 0.0, 0.8333, 0.3478], ["H", 0.0, 0.3333, 0.3478], ["Si", 0.0033, 0.4985, 0.9992], ["Si", 0.1693, 0.8305, 0.9992], ["Si", 0.0009, 0.003, 0.9996], ["Si", 0.1687, 0.3338, 0.9997], ["Si", 0.3373, 0.6626, 0.0007], ["Si", 0.3327, 0.1663, 0.9995], ["Si", 0.4998, 0.4974, 0.9996], ["Si", 0.6683, 0.8361, 0.0015], ["Si", 0.4937, 0.9925, 0.0011], ["Si", 0.6633, 0.3281, 0.999], ["Si", 0.8327, 0.666, 0.9988], ["Si", 0.8313, 0.1638, 0.0015], ["C", 0.1691, 0.6652, 0.0136], ["C", 0.3307, 0.9988, 0.0139], ["C", 0.1674, 0.1664, 0.0138], ["C", 0.3351, 0.497, 0.0143], ["C", 0.4998, 0.8312, 0.0152], ["C", 0.5005, 0.3319, 0.0135], ["C", 0.6669, 0.6653, 0.0134], ["C", 0.8356, 0.0005, 0.015], ["C", 0.663, 0.1631, 0.0136], ["C", 0.8325, 0.4978, 0.0121], ["C", 0.0009, 0.8327, 0.0121], ["C", 0.0002, 0.3319, 0.0139], ["Si", 0.1672, 0.6665, 0.0557], ["Si", 0.3324, 0.9997, 0.0559], ["Si", 0.1667, 0.1666, 0.0558], ["Si", 0.3337, 0.4992, 0.0561], ["Si", 0.4997, 0.8328, 0.0565], ["Si", 0.5001, 0.3331, 0.0558], ["Si", 0.6666, 0.666, 0.0557], ["Si", 0.8342, 0.0003, 0.0564], ["Si", 0.6657, 0.1662, 0.056], ["Si", 0.8327, 0.4994, 0.0552], ["Si", 0.0002, 0.8333, 0.0553], ["Si", 0.0003, 0.3332, 0.0559], ["C", 0.1667, 0.5, 0.0699], ["C", 0.3333, 0.8333, 0.0699], ["C", 0.1667, 1.0, 0.0699], ["C", 0.3333, 0.3333, 0.0699], ["C", 0.5, 0.6667, 0.0699], ["C", 0.5, 0.1667, 0.0699], ["C", 0.6667, 0.5, 0.0699], ["C", 0.8333, 0.8333, 0.0699], ["C", 0.6667, 1.0, 0.0699], ["C", 0.8333, 0.3333, 0.0699], ["C", 0.0, 0.6667, 0.0699], ["C", 0.0, 0.1667, 0.0699], ["Si", 0.1667, 0.5, 0.112], ["Si", 0.3333, 0.8333, 0.112], ["Si", 0.1667, 1.0, 0.112], ["Si", 0.3333, 0.3333, 0.112], ["Si", 0.5, 0.6667, 0.112], ["Si", 0.5, 0.1667, 0.112], ["Si", 0.6667, 0.5, 0.112], ["Si", 0.8333, 0.8333, 0.112], ["Si", 0.6667, 1.0, 0.112], ["Si", 0.8333, 0.3333, 0.112], ["Si", 0.0, 0.6667, 0.112], ["Si", 0.0, 0.1667, 0.112], ["C", 0.1667, 0.6667, 0.1261], ["C", 0.3333, 0.0, 0.1261], ["C", 0.1667, 0.1667, 0.1261], ["C", 0.3333, 0.5, 0.1261], ["C", 0.5, 0.8333, 0.1261], ["C", 0.5, 0.3333, 0.1261], ["C", 0.6667, 0.6667, 0.1261], ["C", 0.8333, 0.0, 0.1261], ["C", 0.6667, 0.1667, 0.1261], ["C", 0.8333, 0.5, 0.1261], ["C", 0.0, 0.8333, 0.1261], ["C", 0.0, 0.3333, 0.1261], ["Si", 0.1667, 0.6667, 0.1681], ["Si", 0.3333, 0.0, 0.1681], ["Si", 0.1667, 0.1667, 0.1681], ["Si", 0.3333, 0.5, 0.1681], ["Si", 0.5, 0.8333, 0.1681], ["Si", 0.5, 0.3333, 0.1681], ["Si", 0.6667, 0.6667, 0.1681], ["Si", 0.8333, 0.0, 0.1681], ["Si", 0.6667, 0.1667, 0.1681], ["Si", 0.8333, 0.5, 0.1681], ["Si", 0.0, 0.8333, 0.1681], ["Si", 0.0, 0.3333, 0.1681], ["C", 1.0, 0.5, 0.1819], ["C", 0.1667, 0.8333, 0.1819], ["C", 0.0, 0.0, 0.1819], ["C", 0.1667, 0.3333, 0.1819], ["C", 0.3333, 0.6667, 0.1819], ["C", 0.3333, 0.1667, 0.1819], ["C", 0.5, 0.5, 0.1819], ["C", 0.6667, 0.8333, 0.1819], ["C", 0.5, 1.0, 0.1819], ["C", 0.6667, 0.3333, 0.1819], ["C", 0.8333, 0.6667, 0.1819], ["C", 0.8333, 0.1667, 0.1819], ["Si", 1.0, 0.5, 0.2241], ["Si", 0.1667, 0.8333, 0.2241], ["Si", 0.0, 0.0, 0.2241], ["Si", 0.1667, 0.3333, 0.2241], ["Si", 0.3333, 0.6667, 0.2241], ["Si", 0.3333, 0.1667, 0.2241], ["Si", 0.5, 0.5, 0.2241], ["Si", 0.6667, 0.8333, 0.2241], ["Si", 0.5, 1.0, 0.2241], ["Si", 0.6667, 0.3333, 0.2241], ["Si", 0.8333, 0.6667, 0.2241], ["Si", 0.8333, 0.1667, 0.2241], ["C", 0.1667, 0.6667, 0.2381], ["C", 0.3333, 0.0, 0.2381], ["C", 0.1667, 0.1667, 0.2381], ["C", 0.3333, 0.5, 0.2381], ["C", 0.5, 0.8333, 0.2381], ["C", 0.5, 0.3333, 0.2381], ["C", 0.6667, 0.6667, 0.2381], ["C", 0.8333, 0.0, 0.2381], ["C", 0.6667, 0.1667, 0.2381], ["C", 0.8333, 0.5, 0.2381], ["C", 0.0, 0.8333, 0.2381], ["C", 0.0, 0.3333, 0.2381], ["H", 0.1667, 0.6667, 0.2619], ["H", 0.3333, 0.0, 0.2619], ["H", 0.1667, 0.1667, 0.2619], ["H", 0.3333, 0.5, 0.2619], ["H", 0.5, 0.8333, 0.2619], ["H", 0.5, 0.3333, 0.2619], ["H", 0.6667, 0.6667, 0.2619], ["H", 0.8333, 0.0, 0.2619], ["H", 0.6667, 0.1667, 0.2619], ["H", 0.8333, 0.5, 0.2619], ["H", 0.0, 0.8333, 0.2619], ["H", 0.0, 0.3333, 0.2619], ["O", 0.3479, 0.8555, 0.7013], ["O", 0.0026, 0.013, 0.9626], ["Y", 0.0217, 0.8539, 0.9343], ["O", 0.6222, 0.8411, 0.708], ["Y", 0.966, 0.7964, 0.8025], ["O", 0.0726, 0.4541, 0.8513], ["O", 0.0468, 0.484, 0.7579], ["O", 0.2999, 0.4345, 0.8211], ["O", 0.4732, 0.4821, 0.6477], ["O", 0.6533, 0.3162, 0.961], ["O", 0.7428, 0.3683, 0.8554], ["O", 0.1937, 0.0285, 0.6962], ["O", 0.8504, 0.245, 0.8087], ["O", 0.991, 0.9999, 0.6481], ["O", 0.6874, 0.5283, 0.7259], ["Y", 0.8252, 0.0224, 0.6796], ["Y", 0.1877, 0.6411, 0.6774], ["O", 0.1706, 0.3357, 0.9635], ["O", 0.4268, 0.1454, 0.8294], ["Y", 0.5581, 0.9905, 0.7301], ["O", 0.6562, 0.33, 0.6455], ["Y", 0.3341, 0.7854, 0.9343], ["Y", 0.8183, 0.3469, 0.6719], ["O", 0.475, 0.974, 0.9649], ["O", 0.3583, 0.309, 0.895], ["Zr", 0.4742, 0.32, 0.9326], ["O", 0.5551, 0.8881, 0.9128], ["O", 0.3486, 0.6779, 0.6446], ["O", 0.1191, 0.27, 0.7735], ["Y", 0.1395, 0.6845, 0.8646], ["Zr", 0.8932, 0.5467, 0.7416], ["Zr", 0.5408, 0.3323, 0.7391], ["Y", 0.2535, 0.2815, 0.6764], ["Y", 0.0018, 0.2006, 0.9367], ["Y", 0.6667, 0.3169, 0.8091], ["O", 0.1478, 0.0042, 0.7824], ["O", 0.7524, 0.8076, 0.7946], ["O", 0.1691, 0.1248, 0.8468], ["O", 0.0066, 0.4993, 0.9632], ["O", 0.8392, 0.2772, 0.9117], ["O", 0.738, 0.3421, 0.7572], ["O", 0.2995, 0.5288, 0.6977], ["Zr", 0.3637, 0.9316, 0.8151], ["O", 0.9677, 0.5706, 0.7009], ["O", 0.675, 0.8455, 0.9658], ["Y", 0.9091, 0.2362, 0.7449], ["O", 0.6609, 0.5002, 0.9123], ["O", 0.1433, 0.9951, 0.8977], ["O", 0.5127, 0.0207, 0.7807], ["Y", 0.0862, 0.4225, 0.8036], ["O", 0.9273, 0.7318, 0.7561], ["Y", 0.6531, 0.6966, 0.9351], ["Y", 0.5562, 0.5847, 0.8065], ["O", 0.9041, 0.899, 0.7109], ["O", 0.3307, 0.1624, 0.6466], ["O", 0.8221, 0.1573, 0.9651], ["Zr", 0.3305, 0.1092, 0.8749], ["O", 0.5711, 0.6224, 0.8574], ["O", 0.1795, 0.8347, 0.6487], ["O", 0.0504, 0.2115, 0.7115], ["O", 0.3409, 0.1786, 0.963], ["O", 0.3088, 0.6447, 0.8868], ["Y", 0.2667, 0.2134, 0.8039], ["O", 0.5019, 0.1605, 0.7117], ["O", 0.8327, 0.6704, 0.961], ["O", 0.4938, 0.8497, 0.8251], ["O", 0.5075, 0.4937, 0.9623], ["O", 0.7483, 0.5544, 0.814], ["O", 0.8302, 0.6663, 0.6473], ["Y", 0.2833, 0.4625, 0.7424], ["O", 0.4964, 0.0077, 0.6461], ["O", 0.4893, 0.6165, 0.7614], ["O", 0.1746, 0.8258, 0.962], ["Y", 0.7113, 0.9913, 0.8035], ["O", 0.0397, 0.2119, 0.887], ["Y", 0.8508, 0.4759, 0.9321], ["Y", 0.1047, 0.062, 0.7356], ["O", 0.4822, 0.154, 0.9083], ["O", 0.9869, 0.6541, 0.9004], ["Y", 0.9905, 0.8246, 0.6747], ["Y", 0.5441, 0.8068, 0.8692], ["Zr", 0.9705, 0.9911, 0.8712], ["O", 0.3223, 0.9128, 0.8628], ["O", 0.4933, 0.3482, 0.7834], ["Y", 0.6393, 0.1036, 0.9337], ["O", 0.842, 0.8559, 0.9052], ["O", 0.3423, 0.3031, 0.7274], ["O", 0.0076, 0.503, 0.6455], ["O", 0.7642, 0.1675, 0.7063], ["Y", 0.7235, 0.7732, 0.7435], ["Y", 0.511, 0.6717, 0.6729], ["Y", 0.7592, 0.5833, 0.8665], ["O", 0.1608, 0.7481, 0.8146], ["Y", 0.8675, 0.2574, 0.8644], ["O", 0.7622, 0.0114, 0.7564], ["Y", 0.2572, 0.418, 0.8702], ["Zr", 0.369, 0.0254, 0.6764], ["O", 0.6755, 0.8477, 0.6463], ["O", 0.9415, 0.807, 0.8504], ["O", 0.7901, 0.0092, 0.8533], ["O", 0.1521, 0.3355, 0.6449], ["O", 0.351, 0.6576, 0.9646], ["O", 0.8335, 0.1787, 0.6457]]}, "definitions": "The barrier for holes is the channel's valence edge less the insulator's, and that for electrons is the insulator's conduction edge less the channel's. By our own rule, the glass's valence edge passes over one filled level for every 20 anions, which in oxides usually puts it 0.2 to 0.7 eV under the highest, and with nitrogen can put it further. Its conduction edge passes over up to as many empty levels that are spread over fewer than ten atoms.", "notes_on_the_results": {"caveats": ["Half or more of this design's stacks partly crystallised, so its mean barriers aren't those of a wholly amorphous insulator."]}, "run_times": ["r²SCAN and HSE06 on the channel's crystal (8 atoms): 8 s on 16 vCPUs (Intel Xeon).", "melt, quench and vibrations of the glass with PET-MAD, 6 runs (104 atoms): 812 to 2,100 s each on 4 vCPUs (AMD EPYC, Intel Xeon).", "r²SCAN relaxation of the glass in the DFT code, 6 runs (104 atoms): 89 to 534 s each on 16 vCPUs (AMD EPYC).", "levels of the glass in the DFT code, once with HSE06 and twice with dielectric-dependent PBE0, 6 runs (104 atoms): 220 to 393 s each on 16 vCPUs (AMD EPYC).", "melt and quench of the insulator on the channel with PET-MAD, 10 runs (271 atoms): 787 to 5,941 s each on 16 vCPUs (AMD EPYC, Intel Xeon).", "r²SCAN relaxation of the stack in the DFT code, 10 runs (367 atoms): 215 to 687 s each on 16 vCPUs (AMD EPYC, Intel Xeon)."]}